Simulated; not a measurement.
{"formula": "CsPbFe2Br8", "space_group": "Cm", "property": "electric field gradients and quadrupole couplings", "method": {"name": "r²SCAN+U+rVV10 (U = 2.5 eV on Fe)", "program": "dft", "known_error": "In our tests on 74 crystals, none a known magnet or with a U, 83 quadrupole couplings lay typically 10% from the measured ones, but small ones can be far off, and in four salts with nearly degenerate d orbitals Fe's Mössbauer splittings were mostly 1.6 to 3 times too large."}, "notes": ["The gradients are for atoms at rest. Vzz is the tensor's principal value of largest size. A coupling is the size of eQVzz/h, for the isotope's tabulated quadrupole moment Q (Stone, IAEA, INDC(NDS)-0833, 2021). A site's number counts its element's sites in the structure's order.", "Spin–orbit coupling is left out, which can move the gradients at and beside Pb. In our tests it moved some heavy elements' by next to nothing, and Bi's in Bi₂Se₃ by over half.", "We haven't compared a gradient at Pb with measurement, so the known error doesn't cover it.", "The gradients are those of the magnetic state, whose order, uneven filling of the orbitals or slight distortion can give a site a gradient or an asymmetry that the structure's symmetry forbids. Where it makes a site's atoms differ, the largest is given. An NQR line leaves out the hyperfine field of that order, which would split it.", "The remaining notes are on the crystal's structure and ground state.", "In our tests on five chlorides and bromides, the gap in r²SCAN with a U was up to 1.5 eV too narrow.", "r²SCAN+U+rVV10 can choose the wrong magnetic order, or give one to a crystal that really has none.", "With a U, an order of the d orbitals can distort a crystal far more than it really does."], "caution": "Some of these results are doubtful; see the notes after them.", "structure": {"cell": {"a": 10.799, "b": 7.667, "c": 10.599, "beta": 99.45}, "sites": [["Cs", "2a", 0, 0, 0], ["Pb", "2a", 0.0067, 0, 0.5261], ["Fe", "2a", 0.3921, 0, 0.7312], ["Fe", "2a", 0.5804, 0, 0.2816], ["Br", "2a", 0.2726, 0, 0.5128], ["Br", "2a", 0.3276, 0, 0.9364], ["Br", "2a", 0.6744, 0, 0.0982], ["Br", "2a", 0.7107, 0, 0.4822], ["Br", "4b", 0.0488, 0.2562, 0.7295], ["Br", "4b", 0.4496, 0.2486, 0.2791]], "relaxed_in": "r²SCAN+U+rVV10 (U = 2.5 eV on Fe)", "starting_structure": "a calculated one from the Alexandria database"}, "values": {"sites": {"Cs": {"Vzz_1e21_V_per_m2": -6.55, "asymmetry": 0.73, "isotope": "133Cs", "quadrupole_coupling_size_MHz": 0.543, "highest_NQR_line_MHz": 0.11}, "Pb": {"Vzz_1e21_V_per_m2": -6.14, "asymmetry": 0.56}, "Fe1": {"Vzz_1e21_V_per_m2": 14.8, "asymmetry": 0.62}, "Fe2": {"Vzz_1e21_V_per_m2": -2.41, "asymmetry": 0.13}, "Br1": {"Vzz_1e21_V_per_m2": -18.7, "asymmetry": 0.8, "Vzz_axis": "along b", "isotope": "79Br", "quadrupole_coupling_size_MHz": 140, "highest_NQR_line_MHz": 76.8}, "Br2": {"Vzz_1e21_V_per_m2": 19.3, "asymmetry": 0.2, "Vzz_axis": "towards a neighbouring Fe", "isotope": "79Br", "quadrupole_coupling_size_MHz": 144, "highest_NQR_line_MHz": 72.6}, "Br3": {"Vzz_1e21_V_per_m2": 21.7, "asymmetry": 0.11, "Vzz_axis": "towards a neighbouring Fe", "isotope": "79Br", "quadrupole_coupling_size_MHz": 162, "highest_NQR_line_MHz": 81.2}, "Br4": {"Vzz_1e21_V_per_m2": 22.5, "asymmetry": 0.39, "Vzz_axis": "towards a neighbouring Fe", "isotope": "79Br", "quadrupole_coupling_size_MHz": 168, "highest_NQR_line_MHz": 86.2}, "Br5": {"Vzz_1e21_V_per_m2": 17.4, "asymmetry": 0.88, "Vzz_axis": "at 35° to its shortest bond (to Fe)", "isotope": "79Br", "quadrupole_coupling_size_MHz": 130, "highest_NQR_line_MHz": 73.0}, "Br6": {"Vzz_1e21_V_per_m2": 20.8, "asymmetry": 0.36, "Vzz_axis": "towards a neighbouring Fe", "isotope": "79Br", "quadrupole_coupling_size_MHz": 156, "highest_NQR_line_MHz": 79.4}}}, "ground_state": {"method": "r²SCAN+U+rVV10", "program": "dft", "energy_above_hull_meV_per_atom": 74, "magnetic_order": "antiferromagnetic"}, "notes_on_the_results": {"notes": ["By Löwdin's projections, Br3's p orbital along the axis of Vzz holds 1.70 electrons, and the two across it 1.88 each on average; Br4's p orbital along the axis of Vzz holds 1.70 electrons, and the two across it 1.88 each on average; Br6's p orbital along the axis of Vzz holds 1.71 electrons, and the two across it 1.86 each on average. These counts move charge from anions to cations, so they compare only between sites with like neighbours, and to about 0.03 electron. In our tests an imbalance of under 0.2 electron followed the gradient poorly.", "Where the asymmetry is near 1, Vzz's sign and axis say little.", "The remaining notes are on the crystal's structure and ground state.", "The crystal's relaxation began in space group C2/m with 12 atoms in the primitive cell, and didn't keep that symmetry.", "The electrons with a U may settle in several states, and this is the lowest that a search found in this cell."]}, "run_times": {"this_property": ["r²SCAN+U+rVV10 single point with electric field gradients (24 atoms, 64 k-points, spin-polarised): 1.8 min on 16 vCPUs (AMD EPYC).", "r²SCAN+U+rVV10 single point (24 atoms, 64 k-points, spin-polarised): 4.7 min on 16 vCPUs (Intel Xeon).", "Together these used 1.7 vCPU-hours."]}}